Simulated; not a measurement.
{"formula": "Ba2Mg5Zn3", "space_group": "Ibam", "property": "electric field gradients and quadrupole couplings", "method": {"name": "r²SCAN", "program": "dft", "known_error": "In our tests on 74 crystals, 83 quadrupole couplings of various elements lay typically 10% from the measured ones, and within 25% four times in five, though small ones can be far off."}, "notes": ["The gradients are for atoms at rest. Vzz is the tensor's principal value of largest size. A coupling is the size of eQVzz/h, for the isotope's tabulated quadrupole moment Q (Stone, IAEA, INDC(NDS)-0833, 2021). A site's number counts its element's sites in the structure's order."], "caution": "Some of these results are doubtful; see the notes after them.", "values": {"sites": {"Ba": {"Vzz_1e21_V_per_m2": 3.01, "asymmetry": 0.2, "isotope": "137Ba", "quadrupole_coupling_size_MHz": 17.2, "highest_NQR_line_MHz": 8.65}, "Mg1": {"Vzz_1e21_V_per_m2": -0.5, "asymmetry": 0.8, "isotope": "25Mg", "quadrupole_coupling_size_MHz": 2.42, "highest_NQR_line_MHz": 0.66}, "Mg2": {"Vzz_1e21_V_per_m2": 1.22, "asymmetry": 0.1, "isotope": "25Mg", "quadrupole_coupling_size_MHz": 5.87, "highest_NQR_line_MHz": 1.76}, "Mg3": {"Vzz_1e21_V_per_m2": 0.46, "asymmetry": 0.8, "isotope": "25Mg", "quadrupole_coupling_size_MHz": 2.22, "highest_NQR_line_MHz": 0.608}, "Zn1": {"Vzz_1e21_V_per_m2": 4.3, "asymmetry": 0.52, "Vzz_axis": "along a", "isotope": "67Zn", "quadrupole_coupling_size_MHz": 12.7, "highest_NQR_line_MHz": 3.63}, "Zn2": {"Vzz_1e21_V_per_m2": 1.4, "asymmetry": 0.48, "Vzz_axis": "at 71° to its shortest bond (to Mg)", "isotope": "67Zn", "quadrupole_coupling_size_MHz": 4.13, "highest_NQR_line_MHz": 1.19}}}, "structure": {"cell": {"a": 10.966, "b": 14.557, "c": 6.913}, "sites": [["Ba", "8j", 0.226, 0.3788, 0], ["Mg", "4a", 0, 0, 0.25], ["Mg", "8g", 0, 0.2154, 0.25], ["Mg", "8j", 0.1115, 0.6274, 0], ["Zn", "4b", 0.5, 0, 0.25], ["Zn", "8j", 0.1417, 0.1106, 0]], "relaxed_in": "r²SCAN", "starting_structure": "a calculated one from the Alexandria database"}, "ground_state": {"method": "r²SCAN", "program": "dft", "energy_above_hull_meV_per_atom": 59, "magnetic_order": "none"}, "notes_on_the_results": {"notes": ["At Ba, Mg1, Mg2 and Mg3, a coarser mesh of k-points may change the gradient by up to a quarter, or by 0.04 × 10²¹ V/m² where it is small.", "Where the asymmetry is near 1, Vzz's sign and axis say little."]}, "run_times": {"this_property": ["r²SCAN single point with electric field gradients, 2 runs (20 atoms): 36 s (192 k-points) and 63 s (360 k-points) on 16 vCPUs (Intel Xeon)."]}}